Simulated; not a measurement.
{"formula": "Ba3PuNb2O9", "space_group": "P-3m1", "property": "magnetic ground state among collinear orders", "method": {"name": "r²SCAN+U (U = 1 eV on Pu)", "program": "dft", "known_error": "Our tests don't give its error for the magnetic order of a compound of Np or Pu, and it can choose the wrong order, or give one to a crystal that really has none."}, "notes": ["The moments are spins alone, and a site's is that within a sphere whose radius is about 0.4 of its atom's shortest bond.", "The values with spin–orbit coupling rest on a further run, with no atom moved and the spins started along c. All the others leave it out. A small change in an actinide's spin doesn't show that the coupling matters little.", "The moments on plutonium are the spins alone, without the orbital moment, which opposes the spin and is usually as large or larger. The real moments on plutonium, and their order, may be quite different, or they may vanish. With five 5f electrons plutonium's real moment is about 1 μB at most, and with six it is zero, so a larger spin here doesn't mean a larger real moment."], "caution": "Some of these results are doubtful; see the notes after them.", "structure": {"cell": {"a": 5.931, "c": 7.468}, "sites": [["Ba", "1a", 0, 0, 0], ["Ba", "2d", "1/3", "2/3", 0.3157], ["Pu", "1b", 0, 0, 0.5], ["Nb", "2d", "1/3", "2/3", 0.8395], ["O", "3e", 0.5, 0, 0], ["O", "6i", 0.1749, 0.8251, 0.6912]], "relaxed_in": "r²SCAN+U (U = 1 eV on Pu)", "starting_structure": "a calculated one from the Alexandria database"}, "values": {"magnetic_order": "antiferromagnetic", "kind_of_order_is_decided_in_this_method": true, "net_moment_μB_per_formula_unit": 0.0, "site_moments_μB": {"Pu": [4.24, -4.24], "Nb": [0.09, -0.09]}, "with_spin_orbit": {"sizes_of_spin_moments_μB": {"Pu": 4.08}}, "without_it_on_the_same_k_points": {"sizes_of_spin_moments_μB": {"Pu": 4.24}}, "list_of_orders": [{"order": "parallel spins", "energy_meV_per_magnetic_atom": 0}, {"order": "the ground state's order (spins opposed in none of the Pu–Pu pairs at 5.95 Å and all at 7.44 Å)", "energy_meV_per_magnetic_atom": 22}, {"order": "spins opposed in 2/3 of the Pu–Pu pairs at 5.95 Å and all at 7.44 Å", "energy_meV_per_magnetic_atom": 23}, {"order": "spins opposed in 2/3 of the Pu–Pu pairs at 5.95 Å and none at 7.44 Å", "energy_meV_per_magnetic_atom": 31}]}, "ground_state": {"method": "r²SCAN+U", "program": "dft", "energy_above_hull_meV_per_atom": 21}, "notes_on_the_results": {"notes": ["By their coarse meshes of k-points, the list's energies can be several meV off.", "Spins are parallel out to 5.93 Å, and opposed in all of the Pu–Pu pairs at 7.47 Å and in all at 9.54 Å. The spins form alternating (001) layers, 7.5 Å apart.", "This is the lowest state found from 12 collinear starts. The list's distances and energies, per Pu, are from rougher runs with fewer k-points, on the structure relaxed from parallel spins. With the two compared states relaxed and with the full k-points, this state lies 12.0 meV per Pu below parallel spins. The list leaves out further states, from +31 up.", "The electrons with a U may settle in several states, and this is the lowest that a search found in this cell.", "The ground state's Fermi level lies about 0.4 eV above a gap of about 0.4 eV, with 2 electrons between them for every 30 atoms.", "The crystal comes out as a metal with its U, which suits insulators: a U favours moments, and an order of charges or orbitals that would open a gap can be missed."]}}